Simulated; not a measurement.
{"material": "amorphous Ge₃₆Sn₅Te₅₉", "nominal_atomic_percent": {"Ge": 36.0, "Sn": 5.0, "Te": 59.0}, "how_its_cells_were_made": "A learned potential (a NEP) cooled 6 melts of about 100 atoms (starting temperature 1200 K) at 0.7 to 2.1 K/ps, under 0.3 GPa, and another, PET-MAD, annealed them. VASP, in r²SCAN+rVV10 without spin, then relaxed each glass's atoms and volume at 0 K. The melts were cooled under a load, which was chosen to bring six trial glasses near their measured densities. So fast a quench leaves more disorder than a real glass has, and the composition may really crystallise or unmix.", "remarks": ["Some of these results are doubtful; see the notes after them."], "cell": "Number 4 of 5. One cell's values scatter about the glass's.", "atoms_in_the_cell": {"Ge": 36, "Sn": 5, "Te": 59}, "structure": {"method": "A learned potential's quench, last relaxed in r²SCAN+rVV10 by our DFT code.", "cubic_cell_side_angstrom": 14.882, "positions_angstrom": {"Ge": [[7.25, 9.66, 1.46], [4.68, 11.64, 5.45], [3.66, 4.86, 13.96], [14.75, 9.89, 9.04], [4.06, 4.23, 7.43], [13.74, 2.44, 9.23], [12.71, 5.58, 11.08], [0.75, 2.8, 6.16], [12.39, 1.33, 12.29], [13.57, 3.42, 0.32], [8.24, 0.73, 6.61], [11.19, 9.16, 6.83], [9.96, 8.03, 10.37], [10.28, 7.68, 3.48], [0.25, 9.23, 14.27], [3.05, 7.86, 0.89], [10.73, 13.18, 6.54], [10.56, 1.02, 13.93], [2.04, 13.76, 7.56], [7.63, 13.54, 14.24], [4.63, 1.35, 14.31], [14.27, 14.85, 9.69], [2.84, 4.31, 1.33], [13.16, 12.56, 1.79], [6.64, 6.86, 12.05], [14.75, 13.92, 13.47], [10.38, 1.48, 1.5], [1.63, 11.11, 10.53], [6.41, 9.37, 12.12], [1.81, 14.04, 4.95], [6.45, 11.87, 7.28], [6.0, 1.14, 7.41], [13.4, 0.01, 5.08], [14.76, 6.13, 7.72], [7.08, 1.08, 14.39], [6.65, 4.07, 4.41]], "Sn": [[10.43, 7.44, 14.25], [4.04, 8.82, 7.74], [9.17, 4.67, 0.59], [7.53, 5.2, 8.39], [3.89, 11.51, 1.76]], "Te": [[2.35, 10.93, 6.49], [2.09, 6.84, 13.47], [14.11, 13.51, 7.47], [10.01, 0.13, 8.43], [5.82, 6.02, 6.16], [4.19, 10.6, 10.05], [1.61, 7.79, 9.08], [1.31, 9.46, 1.93], [8.54, 12.19, 10.21], [9.09, 5.91, 11.63], [8.07, 13.17, 5.49], [12.2, 6.34, 4.73], [3.95, 6.22, 2.71], [3.87, 13.8, 13.9], [1.71, 5.21, 5.87], [3.58, 2.82, 12.42], [5.0, 9.39, 14.77], [7.81, 2.18, 1.81], [8.2, 6.3, 2.79], [5.2, 9.68, 3.78], [11.45, 3.05, 10.51], [2.03, 1.71, 8.12], [8.92, 2.99, 5.52], [11.58, 9.08, 1.67], [13.35, 8.76, 5.38], [13.06, 2.85, 6.72], [6.06, 2.82, 9.33], [1.7, 13.83, 10.56], [6.15, 5.64, 14.34], [12.29, 13.87, 11.07], [2.08, 10.84, 13.1], [7.83, 9.44, 9.69], [11.53, 3.7, 2.29], [0.78, 1.41, 3.91], [8.51, 9.81, 13.76], [5.22, 6.32, 9.96], [14.88, 1.84, 12.66], [11.15, 11.22, 8.38], [10.76, 11.95, 2.67], [6.97, 12.4, 1.62], [4.04, 2.08, 1.87], [4.2, 13.79, 3.93], [8.58, 2.15, 12.6], [0.39, 4.76, 1.98], [1.57, 14.24, 0.6], [10.19, 13.32, 13.85], [13.93, 8.54, 11.27], [0.26, 4.54, 10.03], [13.33, 11.26, 14.4], [10.77, 14.71, 3.51], [4.67, 2.34, 5.49], [9.09, 9.16, 5.29], [13.01, 5.7, 13.76], [14.64, 12.43, 4.06], [5.01, 13.86, 8.42], [11.4, 9.43, 12.15], [13.43, 0.09, 0.86], [6.48, 12.99, 11.93], [11.21, 7.0, 8.34]]}}, "density": {"method": "The volume that VASP's r²SCAN+rVV10 gave after the learned potential's quench.", "known_error": "It was about 4% under the measured density in 32 chalcogenide glasses and films.", "g_per_cm3": 5.41}, "thermal_conductivity": {"method": "Calculated by the harmonic theory of Allen and Feldman, in r²SCAN+rVV10 without spin, by our plane-wave PAW DFT code. That relaxed the cell's atoms again at its volume, to 0.003 eV/Å, and found its force constants by perturbation theory, at 300 eV and Γ. They were interpolated to 4×4×4 wavevectors. The long-ranged forces of the Born charges are left out in this cell, where the filled and empty levels at that k-point, which may be a defect's, lie within 0.5 eV, and the levels there are smeared by 0.05 eV. A mode's diffusivity sums its couplings to the others by the heat flux, and we gave that sum's delta function a Gaussian's standard deviation of 0.29 meV, which is four spacings of the lower half of the modes. The modes have Bose–Einstein statistics, and the structure is frozen at every temperature. Anharmonicity, the long free paths of sound waves, any electrons' heat and a film's interfaces are left out.", "known_error": "It usually reads low, and it failed its check on changes. For about 35 chalcogenide glasses and films at room temperature, it gave a median of about 0.75 of the measured value, and 0.6 to 1.15 for eight in ten. Most bulk selenides read about 0.7, as did Ge₂Sb₂Te₅, the best-measured film, while one laboratory's films and two Te-rich glasses mostly read high. It followed the changes among bulk Ge–Ga–Se glasses, but among like tellurides it did worse than assuming none. Other temperatures are unchecked, and many such glasses soften or crystallise below 600 K.", "at_300_k_w_per_m_k": 0.136, "along_x_y_and_z_at_300_k_w_per_m_k": [0.137, 0.141, 0.128], "by_temperature_w_per_m_k": {"100 K": 0.128, "150 K": 0.132, "200 K": 0.134, "250 K": 0.135, "300 K": 0.136, "400 K": 0.136, "500 K": 0.136, "600 K": 0.136}}, "notes_on_the_results": {"remarks": ["1 of the 6 melts showed Bragg peaks at first, and ended amorphous only when cooled again, faster.", "1 of the 6 melts ended with crystallites or stacked layers, and is left out."]}, "run_times": ["r²SCAN+rVV10 relaxation, perturbation theory and Allen–Feldman sums in our DFT code (100 atoms): 2,011 s on 16 vCPUs (AMD EPYC)."]}